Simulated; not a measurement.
{"material": "amorphous Al₂O₃", "defect": "interstitial Al", "method": "These results are calculated by density functional theory, in the hybrid HSE06 unless a key names another functional. The film is modelled by 6 periodic cells, with no surface, which were chosen from 8 for a low energy and a wide gap. First the learned potential PET-MAD-S 1.6 quenched them from the melt at about 60 K/ps, with springs to keep hot anions from pairing. r²SCAN then aged each by keeping whichever of over 100 local disturbances lowered it, and r²SCAN+rVV10 relaxed it to zero stress. Plain r²SCAN then relaxed its atoms once more. Each site is a random hollow of a cell. The film only relaxes about the defect, and isn't melted or annealed with it. The search can move the defect by a bond or more, and to another place at each charge. Our plane-wave PAW DFT code relaxed each charge at fixed volume and spin, first in r²SCAN (500 eV) from distorted starts and from the neighbouring charges' structures, and then in HSE06 (450 eV) from the best of those, at the k-point (¼, ¼, ¼), with Γ too for the band edges. Spin–orbit coupling and zero-point motion are left out. Charged cells have Kumagai and Oba's correction, and vertical levels that of Gake et al., both in our own code, with the film's dielectric constants from perturbation theory in r²SCAN, at Γ in one to three of its cells.", "known_error": "In our tests, mostly on vacancies, H and main-group guests in oxides and nitrides, a site's thermodynamic level in HSE06 moved by 0.05 eV in VASP at the same structures (root mean square), by 0.2 in a cell four times as large, and by 0.2 with 60% more starts, which moved a mean of six sites by 0.1. Most hardly moved, and a few by 1 eV or more. Those starts moved HSE06's vertical levels by 0.4 eV, and formation energies in both HSE06 and r²SCAN by 0.2, apart from two sites in Si₃N₄. Where we compared them, HSE06's gaps of such cells lay from about 1.5 eV under measured ones (SiO₂ and AlN) to about 1 over (Nb₂O₅), so whether a level near an edge is in a real film's gap isn't settled.", "check_against_measurements": "In HSE06, eleven vertical levels in amorphous oxides were 0.9 eV from measured absorption, photoemission and detrapping energies (root mean square), which misses our bar of 0.6, though an absorption also has the attraction that these leave out. The error in a change was 1.2 eV, against 2.1 for predicting none. HSE06's thermodynamic levels in two silicate glasses failed against redox potentials in melts: under 80% of pairs were in order, and changes were worse than predicting none. A melt compensates each charge and these cells don't, and the errors follow the defect's charge, by about 1 eV for each unit.", "definitions": "A level is the Fermi level at which two relaxed charges are equal in energy, whatever barrier lies between them. A vertical level keeps the atoms of its first charge, and has no attraction between electron and hole. Each method's edges are its own highest filled and lowest empty levels of the same cell with nothing added. They can be tail states, and they and the film's own traps can lie on the miscoordinated atoms that a fast quench leaves. U is the level at which a charge gains an electron less that at which it loses one. It is given only at sites where every carrier is on or beside the defect, so its mean needn't be the difference of the mean levels. A carrier counts as spread if under about half of it lies in a sphere of 15 atoms' volume. So small a cell can't hold a shallow, hydrogen-like state. A state with no unpaired electron is spin-restricted. Each method has its own state of each charge, which is the lowest that it found, except that one with a spread carrier has to be 0.7 eV lower to count, and one with a carrier trapped elsewhere 0.5 eV. Charges that weren't tried can be lower, as the film itself can trap further carriers. A bond is any contact within 0.45 Å of the covalent radii's sum that no third atom bridges at over 80°. Formation energies have the Fermi level at the method's own valence edge, and exchange atoms with fcc Al. They leave out what the glass itself gained, where undoing the defect shows a gain. An atom's spin or share is that in its Voronoi cell.", "charges_tried": ["+3", "+2", "+1"], "site": "2 of 6", "place_angstrom": [0.13, 7.79, 3.12], "the_host_cells_atoms_by_number_of_bonds_in_r2scan": {"Al": {"4": 15, "5": 23, "6": 6}, "O": {"3": 53, "4": 13}}, "structure_before_relaxing_made_from_the_r2scan_host": {"lattice_angstrom": [[10.613, 0.201, -0.081], [0.205, 10.437, 0.081], [-0.082, 0.079, 10.507]], "positions_angstrom": {"Al1": [0.09, 1.56, 0.84], "Al2": [10.36, 4.73, 2.03], "Al3": [6.08, 9.12, 5.41], "Al4": [9.08, 7.19, 0.72], "Al5": [10.92, 10.19, 6.19], "Al6": [1.1, 4.56, 4.69], "Al7": [6.62, 8.23, 0.24], "Al8": [9.06, 8.56, 5.36], "Al9": [1.17, 6.33, 0.69], "Al10": [4.14, 3.89, 6.07], "Al11": [7.08, 5.2, 1.77], "Al12": [8.58, 2.74, 2.85], "Al13": [2.58, 0.48, 10.49], "Al14": [9.51, 4.34, 10.03], "Al15": [2.22, 7.5, 3.26], "Al16": [2.23, 0.08, 2.8], "Al17": [2.49, 2.92, 2.47], "Al18": [5.13, 1.25, 6.06], "Al19": [7.21, 7.86, 8.08], "Al20": [0.53, 5.56, 7.91], "Al21": [8.42, 10.6, 7.16], "Al22": [1.73, 3.21, 9.79], "Al23": [7.7, 0.56, 4.2], "Al24": [4.94, 3.39, 0.65], "Al25": [4.23, 6.46, 1.15], "Al26": [4.42, 6.78, 4.52], "Al27": [8.57, 10.39, 1.24], "Al28": [3.4, 0.84, 7.99], "Al29": [3.11, 9.39, 5.75], "Al30": [7.22, 7.48, 3.51], "Al31": [3.38, 5.25, 9.05], "Al32": [4.31, 8.61, 8.99], "Al33": [5.32, 0.55, 1.58], "Al34": [9.28, 2.84, 5.79], "Al35": [1.35, 7.0, 5.89], "Al36": [0.6, 8.96, 0.97], "Al37": [8.89, 1.88, 8.99], "Al38": [0.77, 8.59, 8.83], "Al39": [8.07, 4.79, 7.88], "Al40": [5.87, 0.5, 9.29], "Al41": [1.98, 2.05, 5.36], "Al42": [5.67, 2.74, 3.42], "Al43": [5.21, 6.2, 7.2], "Al44": [8.29, 5.3, 4.63], "O45": [8.32, 8.74, 7.01], "O46": [2.55, 9.13, 3.89], "O47": [5.61, 7.96, 4.1], "O48": [4.9, 7.86, 0.37], "O49": [7.68, 9.16, 4.2], "O50": [2.32, 1.61, 3.64], "O51": [1.3, 4.11, 2.92], "O52": [4.42, 4.56, 7.69], "O53": [2.65, 3.84, 5.13], "O54": [8.09, 3.51, 9.12], "O55": [4.93, 5.49, 5.53], "O56": [3.56, 0.18, 1.6], "O57": [6.92, 5.65, 3.52], "O58": [7.93, 7.68, 9.81], "O59": [6.89, 6.04, 7.9], "O60": [4.64, 10.19, 5.4], "O61": [0.76, 0.08, 1.77], "O62": [8.58, 7.0, 4.72], "O63": [9.1, 1.82, 7.19], "O64": [3.36, 1.94, 6.51], "O65": [9.35, 4.43, 3.54], "O66": [6.83, 9.94, 0.89], "O67": [7.57, 0.63, 8.7], "O68": [8.4, 4.39, 6.17], "O69": [5.33, 2.82, 5.15], "O70": [6.1, 9.01, 8.99], "O71": [10.71, 7.76, 10.08], "O72": [4.14, 6.87, 8.51], "O73": [3.13, 7.54, 5.64], "O74": [3.75, 6.57, 2.88], "O75": [10.49, 2.8, 9.6], "O76": [10.85, 8.54, 5.49], "O77": [1.85, 2.16, 0.93], "O78": [9.48, 8.92, 1.32], "O79": [8.15, 2.31, 4.53], "O80": [1.4, 6.33, 4.22], "O81": [1.78, 4.55, 8.55], "O82": [2.77, 6.14, 10.64], "O83": [0.5, 5.4, 6.19], "O84": [0.35, 2.83, 5.37], "O85": [1.73, 7.82, 1.67], "O86": [5.88, 7.9, 6.69], "O87": [1.59, 0.27, 5.76], "O88": [7.36, 7.29, 1.71], "O89": [10.36, 6.49, 1.81], "O90": [0.6, 4.6, 0.35], "O91": [8.48, 0.91, 2.59], "O92": [5.16, 1.19, 7.84], "O93": [9.6, 5.42, 8.55], "O94": [9.32, 0.88, 0.03], "O95": [9.36, 10.47, 5.44], "O96": [4.26, 3.12, 2.33], "O97": [1.21, 7.22, 7.77], "O98": [6.96, 3.41, 2.33], "O99": [9.81, 3.02, 1.61], "O100": [6.74, 0.37, 5.86], "O101": [2.28, 1.61, 9.1], "O102": [5.49, 5.13, 0.93], "O103": [5.94, 1.0, 3.18], "O104": [5.6, 1.76, 0.26], "O105": [8.56, 5.19, 0.74], "O106": [3.3, 9.5, 7.62], "O107": [3.5, 3.78, 10.14], "O108": [4.25, 10.33, 9.73], "O109": [1.6, 9.6, 10.1], "O110": [10.49, 9.99, 7.86], "Al111": [0.13, 7.79, 3.12]}}, "gap_in_hse06_ev": 5.55, "gap_in_r2scan_ev": 4.45, "levels": [{"charges": "+3/+2", "above_valence_edge_in_hse06_ev": 3.44, "below_conduction_edge_in_hse06_ev": 2.12, "above_valence_edge_in_r2scan_ev": 2.49}, {"charges": "+2/+1", "above_valence_edge_in_hse06_ev": 3.28, "below_conduction_edge_in_hse06_ev": 2.27, "above_valence_edge_in_r2scan_ev": 2.56}, {"charges": "+3/+1", "above_valence_edge_in_hse06_ev": 3.36, "below_conduction_edge_in_hse06_ev": 2.2, "above_valence_edge_in_r2scan_ev": 2.53}], "vertical_levels": [{"from_charge": "+2", "to_charge": "+3", "above_valence_edge_in_hse06_ev": 1.5, "below_conduction_edge_in_hse06_ev": 4.06}, {"from_charge": "+1", "to_charge": "+2", "above_valence_edge_in_hse06_ev": 1.16, "below_conduction_edge_in_hse06_ev": 4.39}], "u_by_charge_in_hse06_ev": {"+2": -0.16}, "states_in_hse06": [{"charge": "+3", "unpaired_electrons": 0, "lowest_of_the_charges_tried_at_fermi_levels": "below 3.36 eV", "formation_energy_in_r2scan_ev": -6.33, "correction_included_in_hse06_ev": 2.53, "bonds_of_the_added_Al": "O at 1.70, O at 1.71, O at 1.78, O at 1.84 Å", "Al_atoms_that_moved_over_1.2_angstrom_and_may_have_moved_the_defect": 1, "other_minima": [{"uncorrected_energy_over_this_in_hse06_ev": 0.15, "unpaired_electrons": 0}], "unpaired_electrons_tried_in_either_method": [0], "starts": {"HSE06": 2, "r²SCAN": 8}, "largest_force_ev_per_angstrom": 0.034, "relaxed_positions_of_atoms_that_moved_over_0.15_angstrom": {"Al6": [0.98, 4.35, 4.75], "Al8": [9.01, 8.68, 5.45], "Al12": [8.44, 2.48, 2.7], "Al15": [2.38, 7.65, 3.23], "O51": [1.36, 4.27, 2.95], "O57": [7.07, 5.69, 3.52], "O61": [0.87, 0.12, 1.63], "O62": [8.79, 7.07, 4.63], "O65": [9.79, 4.95, 3.83], "O77": [1.82, 2.36, 1.0], "O80": [1.28, 6.63, 4.14], "O89": [10.22, 6.6, 1.96], "O90": [0.52, 4.75, 0.43], "O91": [8.43, 0.73, 2.61], "O94": [9.28, 1.04, 0.13], "O99": [9.87, 3.01, 1.9], "O109": [1.63, 9.45, 10.06], "Al111": [-0.38, 6.53, 3.74]}}, {"charge": "+2", "unpaired_electrons": 1, "carriers": "on or beside the defect", "formation_energy_in_r2scan_ev": -3.84, "correction_included_in_hse06_ev": 1.21, "bonds_of_the_added_Al": "O at 1.77, O at 1.77, O at 1.96, O at 1.98 Å", "Al_atoms_that_moved_over_1.2_angstrom_and_may_have_moved_the_defect": 1, "atoms_with_most_spin": [{"atom": "Al111", "spin": 0.45}, {"atom": "O62", "spin": 0.1, "from_the_added_atom_angstrom": 2.0, "bonds": "Al at 1.77, Al at 1.80, Al at 1.96, Al at 2.08 Å"}], "unpaired_electrons_tried_in_either_method": [1], "starts": {"HSE06": 3, "r²SCAN": 14}, "largest_force_ev_per_angstrom": 0.036, "relaxed_positions_of_atoms_that_moved_over_0.15_angstrom": {"Al6": [0.97, 4.47, 4.71], "Al12": [8.43, 2.47, 2.69], "Al15": [2.34, 7.62, 3.29], "O51": [1.39, 4.26, 2.91], "O57": [7.1, 5.66, 3.51], "O62": [8.68, 7.0, 4.86], "O65": [9.8, 5.04, 3.79], "O76": [10.86, 8.58, 5.65], "O78": [9.5, 8.95, 1.13], "O80": [1.2, 6.58, 4.16], "O91": [8.43, 0.72, 2.61], "O94": [9.23, 1.07, 0.15], "O99": [9.87, 3.0, 1.91], "Al111": [-0.48, 6.78, 3.64]}}, {"charge": "+1", "unpaired_electrons": 0, "carriers": "on or beside the defect", "lowest_of_the_charges_tried_at_fermi_levels": "above 3.36 eV", "formation_energy_in_r2scan_ev": -1.27, "correction_included_in_hse06_ev": 0.39, "bonds_of_the_added_Al": "O at 1.77, O at 1.79, O at 1.99, Al at 2.72, Al at 2.76 Å", "Al_atoms_that_moved_over_1.2_angstrom_and_may_have_moved_the_defect": 1, "unpaired_electrons_tried_in_either_method": [0, 2], "starts": {"HSE06": 2, "r²SCAN": 27}, "largest_force_ev_per_angstrom": 0.028, "relaxed_positions_of_atoms_that_moved_over_0.15_angstrom": {"Al4": [9.11, 7.25, 0.57], "Al6": [0.93, 4.46, 4.69], "Al8": [9.01, 8.48, 5.58], "Al12": [8.41, 2.45, 2.71], "Al15": [2.36, 7.63, 3.3], "Al21": [8.31, 10.7, 7.22], "Al30": [7.4, 7.57, 3.43], "Al44": [8.34, 5.39, 4.88], "O45": [8.27, 8.93, 7.17], "O46": [2.57, 9.28, 3.86], "O49": [7.65, 9.13, 4.43], "O51": [1.36, 4.29, 2.91], "O57": [7.21, 5.72, 3.56], "O61": [0.86, 0.11, 1.59], "O62": [8.47, 6.83, 5.77], "O65": [9.8, 5.11, 3.84], "O68": [8.37, 4.23, 6.21], "O73": [3.11, 7.56, 5.45], "O76": [10.83, 8.56, 5.68], "O77": [1.82, 2.34, 1.02], "O78": [9.54, 8.96, 1.13], "O80": [1.15, 6.66, 4.12], "O83": [0.7, 5.42, 6.17], "O91": [8.42, 0.69, 2.63], "O94": [9.21, 1.1, 0.18], "O99": [9.88, 2.99, 1.97], "O105": [8.67, 5.11, 0.85], "O109": [1.76, 9.41, 10.08], "O110": [10.62, 10.0, 7.99], "Al111": [-0.54, 6.84, 3.56]}}]}